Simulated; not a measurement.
{"formula": "ZnSe", "space_group": "F-43m", "property": "point defect", "of": {"defect": "F on Se's site"}, "method": {"name": "r²SCAN supercell at one k-point, searched from several starting structures in PBEsol, corrected for its size, and set against HSE06's band edges, with the energies of the states that are stable or nearly so from a larger supercell of 128 atoms", "program": "VASP 6.6.1, with our DFT code for the band edges and the permittivity, and pydefect 0.10.1 for the correction", "known_error": "Twenty donors' levels were 0.15 eV from measured ones on average, but the seven deeper than 0.1 eV were 0.4 off and the worst 1.4; formation energies were 0.5 eV off for Schottky and Frenkel pairs, nearly all in halides, and a like calculation of neutral oxygen vacancies was 0.8 eV off; those tests had no larger supercell."}, "notes": ["Charges from +1 to −1 were calculated, in a supercell of 54 atoms whose images lie 12.0 Å apart. There, at one mean-value k-point, away from Γ, VASP relaxed nine defect structures with PBEsol, and then, with r²SCAN, the best at each charge that the defect held. A relaxation stops, often at its first step in the second functional, once it is predicted to gain under 4 meV more in the first or 8 meV in the second, and that gain is counted. One that runs out of steps may have up to 50 meV left. The size correction (after Kumagai and Oba) uses a static permittivity of 9.5.", "The remaining notes are on the crystal's structure and ground state.", "The gap in r²SCAN is typically 20 to 30% too narrow, by our tests."], "caution": "Some of these results are doubtful; see the notes after them.", "structure": {"cell": {"a": 5.666}, "sites": [["Zn", "4a", 0, 0, 0], ["Se", "4c", 0.25, 0.25, 0.25]], "relaxed_in": "r²SCAN", "starting_structure": "a measured one from the Crystallography Open Database"}, "values": {"host_band_gap_eV": 2.42, "stable_charges": [1, -1], "transition_levels": [{"charges": "+1/-1", "above_valence_band_eV": 1.97, "below_conduction_band_eV": 0.45}], "formation_energy_with_fermi_level_at_valence_band_top_eV": {"+1": -0.13, "-1": 3.8}, "formation_energy_with_fermi_level_in_mid_gap_eV": 1.08, "growth_for_these_energies": {"favours_the_defect": "most", "chemical_potentials_from_elements_at_0_K_eV": {"F": -3.89, "Se": -1.7}, "in_equilibrium_with": ["elemental Zn", "solid ZnF₂ from the Materials Project"]}}, "ground_state": {"method": "r²SCAN", "program": "our DFT code", "energy_above_hull_meV_per_atom": 0, "magnetic_order": "none"}, "notes_on_the_results": {"notes": ["Aligned by the mean electrostatic potential, HSE06's valence-band top lies 0.33 eV below r²SCAN's, and its conduction-band bottom 0.21 eV above r²SCAN's, whose gap is 1.87 eV with the supercell's settings. Unless it is said below, a deep level stays put while those edges move, so its depth changes by that edge's shift.", "With r²SCAN, VASP also relaxed the states that are stable or nearly so in a larger supercell, of 128 atoms whose images lie 16.0 Å apart, and corrected them likewise. That changed their energies by +0.02 eV at +1, +0.02 eV at 0, +0.04 eV at 0 with the electron trapped and −0.02 eV at −1. The results include those changes, while the structures and any other state's energy are the first cell's. Counting from the valence-band top, the first cell alone gave (+1/−1) at 1.99 eV.", "The level (+1/−1) takes more than one electron at once (negative U), and there the charge 0 lies 0.33 eV higher with its electron self-trapped (and its self-interaction taken out).", "At a charge of +1, it has 2 Zn at 2.02 Å, where Se had 4 Zn at 2.45 Å (of which 2 Zn are now 3.29 to 3.45 Å away), and lies 0.6 Å off the site. At a charge of −1, it has 2 Zn at 2.01 Å, where Se had 4 Zn at 2.45 Å (of which 2 Zn are now 2.74 to 2.92 Å away), and lies 1.1 Å off the site, and one Zn atom has moved 0.9 Å towards the defect's site.", "These further numbers aren't settled. The distortion that traps the electron costs 0.91 eV, so that its light would peak at 1.39 eV.", "With the Fermi level at the valence-band top, the formation energy is 2.17 eV at a charge of 0. By these runs that charge is never stable.", "F₂ is taken as no richer than at 1000 K and 1 bar, and all else is at 0 K. With the Fermi level less than 0.13 eV above the valence-band top its energy is below zero, so it would form until it had pushed the Fermi level back.", "Only the nearest neighbours are listed, so longer bonds may be left out. HSE06 often makes so wide a gap too narrow, by a few tenths of an eV or, in the widest, by over 2 eV, so levels may lie further from one edge or both than is given, and one just inside the true gap may be missed. The edges' error also passes into the formation energies of charged states, and of those with a shallow or localised carrier."]}, "run_times": {"this_property": ["Our DFT code, r²SCAN single point (2 atoms, 6×6×6 k-mesh): 4 s on 4 vCPUs (Intel Xeon).", "Our DFT code, HSE06 single point (2 atoms, 6×6×6 k-mesh): 4 s on 16 vCPUs (Intel Xeon).", "Our DFT code, r²SCAN single point with band energies (2 atoms, 7×7×7 k-mesh, bands at 4 k-points): 4 s on 4 vCPUs (Intel Xeon).", "Our DFT code, r²SCAN DFPT Γ-point phonons, permittivity and Born charges with their ground state (2 atoms, 7×7×7 k-mesh, 10×10×10 k-mesh for the density and further k-points of its own for the field's response): 21 s on 4 vCPUs (Intel Xeon).", "pydefect, finite-size charge corrections, 14 runs: 2 to 4 s each on 4 vCPUs, summing to 34 s.", "Its runs, timed or not, include those on the perfect crystal, and any on an element, but not those behind its hull of competing phases."]}}